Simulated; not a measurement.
{"formula": "Zr2Ni2AlBi", "space_group": "I-42d", "property": "effective masses", "method": {"name": "r²SCAN without spin–orbit coupling or phonons, as the bare bands' conductivity masses, averaged over each edge's carriers at 300 K", "program": "The DFT code and BoltzTraP2 26.3.1", "known_error": "We have no test on the edges of a gap that may lie between d levels, whose masses depend strongly on the functional."}, "notes": ["A carrier's mass is the harmonic mean over directions.", "The distance to the next band is the least at one k-point, among the states within 0.1 eV of the edge.", "Coordinates of k are in the reciprocal axes of the conventional cell.", "The remaining notes are on the crystal's structure and ground state.", "In an intermetallic compound, boride, carbide or silicide of a transition metal, the gap in r²SCAN can be too wide as well as too narrow."], "structure": {"cell": {"a": 6.09, "c": 12.172}, "sites": [["Zr", "8c", 0, 0, 0.2425], ["Ni", "8d", 0.2361, 0.25, 0.125], ["Al", "4a", 0, 0, 0], ["Bi", "4b", 0, 0, 0.5]], "relaxed_in": "r²SCAN", "starting_structure": "a calculated one from the Open Quantum Materials Database"}, "values": {"electron_mass_mₑ": 0.67, "electron_masses_by_direction_mₑ": {"in the ab plane": 0.58, "along c": 0.98}, "electron_density_of_states_mass_mₑ": 1.1, "effective_density_of_conduction_states_at_300_K_per_cm3": 2.7e+19, "conduction_bottom_at": "Γ", "distance_to_the_next_conduction_band_eV": 0.0, "hole_mass_mₑ": 2.1, "hole_masses_by_direction_mₑ": {"in the ab plane": 1.8, "along c": 3.0}, "hole_density_of_states_mass_mₑ": 7.2, "effective_density_of_valence_states_at_300_K_per_cm3": 4.8e+20, "valence_top_at": "near k = (0.12, 0, 0.21)", "distance_to_the_next_valence_band_eV": 0.0}, "ground_state": {"method": "r²SCAN", "program": "dft", "energy_above_hull_meV_per_atom": 0, "magnetic_order": "none"}, "notes_on_the_results": {"notes": ["The valence band comes within 0.02 eV of its top at Γ too."]}, "run_times": {"this_property": ["r²SCAN single point with band energies, 2 runs (12 atoms, 5×5×5 k-mesh): 18 s (bands at 1 k-point) and 34 s (bands at 30 k-points) on 4 vCPUs (AMD EPYC).", "r²SCAN single point with band energies, 5 runs (12 atoms, 5×5×5 k-mesh): from 22 s (bands at 175 k-points) to 29 s (bands at 320 k-points) on 16 vCPUs (AMD EPYC), summing to 2.1 min.", "BoltzTraP2, band interpolation and Boltzmann transport (12 atoms, 9 bands, 678 irreducible k-points): 14 s on 4 vCPUs (AMD EPYC).", "Together these used 38 vCPU-minutes."]}}